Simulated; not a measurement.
{"formula": "Zn2TeSe", "space_group": "R3m", "property": "piezoelectric response", "method": {"name": "r²SCAN+rVV10, from the Berry phases and stresses of strained cells, the Born charges and the vibrations at Γ, at 0 K, with the response to a field in r²SCAN", "program": "dft", "known_error": "In our tests of r²SCAN on three crystals like wurtzite, d₃₃ was 2 to 20% from the measured one, and a soft crystal's coefficients, or those whose electrons' and atoms' parts largely cancel, can be much further off."}, "notes": ["The coefficients are the independent ones of one domain, in Voigt's notation, with x along a and y in the plane of a and b. e is for a held strain, and d for a free crystal.", "The values leave out spin–orbit coupling.", "The remaining notes are on the crystal's structure and ground state.", "Without spin–orbit coupling, a narrow gap in r²SCAN+rVV10 of a compound of Sb, Te, Hg or Tl can be too wide as well as too narrow.", "With spin–orbit coupling a gap in r²SCAN+rVV10 is usually too narrow, so it needn't be nearer the real one than the gap without."], "caution": "Some of these results are doubtful; see the notes after them.", "structure": {"cell": {"a": 4.151, "c": 20.311}, "sites": [["Zn", "3a", 0, 0, 0], ["Zn", "3a", 0, 0, 0.4894], ["Te", "3a", 0, 0, 0.6189], ["Se", "3a", 0, 0, 0.1201]], "relaxed_in": "r²SCAN+rVV10", "starting_structure": "a calculated one from the Materials Project"}, "values": {"largest_longitudinal_e_C_per_m2": 0.07, "largest_longitudinal_d_pC_per_N": 0.8, "largest_shear_d_pC_per_N": 1.4, "size_of_hydrostatic_d_pC_per_N": 0.7, "largest_longitudinal_g_mV_m_per_N": 8.9, "largest_thickness_coupling_k2_percent": 0.0, "largest_shear_thickness_coupling_k2_percent": 0.1, "largest_clamped_film_e31f_C_per_m2": 0.06, "largest_harvesting_figure_GPa": 0.0, "e_C_per_m2": {"e15": 0.02, "e22": 0.05, "e31": 0.05, "e33": 0.01}, "d_pC_per_N": {"d15": 0.3, "d22": 0.7, "d31": 0.4, "d33": -0.2}, "elastic_constants_GPa": {"C11": 101, "C12": 39.7, "C13": 34.4, "C33": 109, "C44": 23.4, "C14": -9.5}}, "ground_state": {"method": "r²SCAN+rVV10", "program": "dft", "energy_above_hull_meV_per_atom": 31, "magnetic_order": "none"}, "notes_on_the_results": {"notes": ["The longitudinal e is largest in size along (x, y, z) = (0.00, 0.91, 0.42), at +0.07 C/m². Of that, +0.76 comes from the electrons with the atoms held, and −0.69 from the atoms' shifts.", "A plate's most nearly longitudinal thickness vibration has a coupling k² of under 0.1%, however the plate is cut. A shear thickness vibration's k² is up to 0.1%, with the normal along a. Its motion is along (x, y, z) = (0.00, 0.82, −0.57), with an e of 0.05 C/m² in size and a stiffness at zero field of 37.0 GPa. The static permittivity along that normal is 10.2.", "In a film that its substrate holds in the plane, the transverse coefficient e₃₁,f, which is the charge on its faces for a stretch in the plane, is up to 0.06 C/m² in size, with the film's normal along (x, y, z) = (0.00, −0.84, 0.54). With that normal, e₃₁,f is +0.06 C/m² for a stretch along (x, y, z) = (1.00, 0.00, 0.00), against −0.02 for one across that. Of the +0.06, +0.68 comes from the electrons with the atoms held, and −0.62 from the atoms' shifts. The harvesting figure e₃₁,f²/ε is under 0.1 GPa.", "In size, the largest longitudinal d is 0.8 pC/N, along (x, y, z) = (0.00, 0.96, 0.27). The largest voltage coefficient g of a plate with electrodes on its faces, which is d over the free crystal's permittivity, both along its normal, is 8.9 mV m/N, along (x, y, z) = (0.00, 0.96, 0.27). The largest shear coefficient of any cut is 1.4 pC/N in size, with the field along a, and the shear in a plane that contains the field. The hydrostatic coefficient, which is the polarisation that an equal pressure on all sides gives, is 0.7 pC/N in size. For a field along the polar axis, in whichever sense gives the larger result, the least of the three principal strain coefficients is −0.2 pC/N. That is no further from zero than its error of 0.8 pC/N, so its sign isn't settled.", "No total e here reaches 0.1 C/m², and two programs' values can differ by 0.02 C/m², so e and the figures that follow from it are rough.", "The remaining notes are on the crystal's structure and ground state.", "Another structure of this formula, one from Alexandria in space group I-42d, lies 17 meV per atom below the crystal."]}, "run_times": {"this_property": ["r²SCAN+rVV10 finite-difference Γ-point phonons with their ground state (4 atoms, 256 k-points): 34 s on 4 vCPUs (AMD EPYC 9R45).", "r²SCAN DFPT permittivity and Born charges with their ground state (4 atoms, 256 k-points, 864-point k-mesh for the density and further k-points of its own for the field's response): 63 s on 4 vCPUs (AMD EPYC).", "r²SCAN+rVV10 single point with Berry-phase polarisation, 5 runs (4 atoms, 8×8×8 k-mesh): 31 s to 2.1 min each on 4 vCPUs, summing to 5.9 min.", "Together these used 30 vCPU-minutes."]}}